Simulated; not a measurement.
{"formula": "Zn4SeS3", "space_group": "P-43m", "property": "a dopant's or impurity's charge states, levels and formation energy", "of": {"defect": "interstitial C"}, "series": ["Guests between the atoms in Zn4SeS3 (P-43m)", "C between the atoms in different crystals"], "results": {"r²SCAN": {"method": {"name": "r²SCAN supercell at one k-point, searched from several starting structures in PBEsol, corrected for its size, and set against HSE06's band edges, with the energies of the states that are stable or nearly so from a larger supercell of 96 atoms", "program": "VASP 6.6.1 for the supercells and the alignment of the band edges, and our DFT code for the host's permittivities, gap in HSE06 and competing phases, with our own scripts for the search, the relaxations and the size correction", "known_error": "As it's run here, against 10 measured levels of interstitials (all in Si or Ge), this method was 0.08 eV off on average, or 7% of the gap (18% at worst), where guessing mid-gap is 27% off. Any that it didn't find in the gap (2) count as at its edge. That passed our mark. The tests of the method as it's run here weren't blind: the calculation, and our rules for which values count, were refined after results on those cases had been seen, though nothing was fitted to them. Formation energies were checked only for 8 interstitial 3d metals in Si, and were 0.43 eV (16%) from measured ones on average, and mostly too low.", "formation_energies": "They are VASP's, all raised by 0.05 eV, which is our DFT code's difference from it on single points at a charge of 0, each with its own elements. That is because VASP's PAW files here are lighter."}, "values": {"host_band_gap_in_HSE06_eV": 3.03, "stable_charges": [2, 1, 0, -1], "transition_levels": [{"charges": "+2/+1", "above_valence_band_eV": 0.39, "below_conduction_band_eV": 2.65}, {"charges": "+1/0", "above_valence_band_eV": 1.15, "below_conduction_band_eV": 1.88}, {"charges": "0/-1", "above_valence_band_eV": 2.32, "below_conduction_band_eV": 0.72}], "formation_energy_with_fermi_level_at_valence_band_top_eV": {"+4": 3.61, "+3": 3.49, "+2": 3.46, "+1": 3.85, "0": 5.0, "-1": 7.31, "-2": 10.54}, "formation_energy_with_fermi_level_in_mid_gap_eV": 5.0, "growth_for_these_energies": {"favours_the_defect": "most", "chemical_potentials_from_elements_at_0_K_eV": {"C": 0.0}, "in_equilibrium_with": ["elemental C"]}, "unpaired_electrons": {"+2": 0, "+1": 1, "0": 2, "-1": 1}, "capture_of_a_carrier": {"charge_before": 1, "captures": "electron", "zero_phonon_line_eV": 1.88, "relaxation_energy_eV": 0.49, "mean_phonon_energy_meV": 53, "huang_rhys_factor": 9.2, "classical_barrier_to_nonradiative_capture_eV": 0.99, "emission_peak_if_radiative_eV": 1.4, "emission_width_at_300_K_eV": 0.43}}, "bader_charges": {"method": "Bader's partition of r²SCAN's density in our DFT code, on VASP's structures and spins, in units of e. They are usually much smaller than formal charges.", "by_the_cell's_charge": {"+2": {"guest": -0.96, "nearest_neighbours": [{"element": "S", "count": 1, "mean_charge": 0.81, "in_the_perfect_crystal": -0.97}]}, "+1": {"guest": -0.95, "nearest_neighbours": [{"element": "S", "count": 1, "mean_charge": 0.31, "in_the_perfect_crystal": -0.97}]}, "0": {"guest": -0.79, "nearest_neighbours": [{"element": "Zn", "count": 2, "mean_charge": 0.95, "in_the_perfect_crystal": 0.93}, {"element": "S", "count": 1, "mean_charge": -0.27, "in_the_perfect_crystal": -0.97}]}, "−1": {"guest": -0.84, "nearest_neighbours": [{"element": "Zn", "count": 2, "mean_charge": 0.89, "in_the_perfect_crystal": 0.94}, {"element": "S", "count": 1, "mean_charge": -0.53, "in_the_perfect_crystal": -0.97}]}}}, "second_code": {"method": "Our DFT code repeated the stable states in r²SCAN as single points on VASP's structures and spins, with its own PAW files and its own energies of the elements. It then searched each for a lower electronic state, with the spin free and the atoms held. The structures, the band edges, any change in a larger supercell and any hydrogen-like estimate are taken from the first calculation, so those aren't checked.", "levels_above_valence_band": {"(+2/+1)": {"VASP_eV": 0.39, "dft_eV": 0.41, "difference_as_percent_of_the_gap": 0.7}, "(+1/0)": {"VASP_eV": 1.15, "dft_eV": 1.16, "difference_as_percent_of_the_gap": 0.2}, "(0/−1)": {"VASP_eV": 2.32, "dft_eV": 2.3, "difference_as_percent_of_the_gap": -0.6}}, "formation_energy_from_the_elements_in_mid_gap": {"VASP_eV": 4.95, "dft_eV": 5.0, "difference_as_percent": 1.1}, "search_by_charge": {"+2": "It found no state more than 0.05 eV lower.", "+1": "It found no state more than 0.05 eV lower.", "0": "It found no state more than 0.05 eV lower.", "−1": "It found no state more than 0.05 eV lower."}}, "g0w0": {"method": "Our DFT code ran G₀W₀ from r²SCAN, without spin–orbit coupling, on the host's own cell, with a k-mesh of 3×3×3, and on the defect's closed shells, with the supercell's 48 sites and one k-point. A closed shell's quasiparticle gives the level with the atoms held, and our own code corrects that for the cell's size, taking its charge as a point. VASP's energy of the relaxation that follows is added where an electron leaves, and subtracted where one arrives. A level that takes several electrons at once is the mean of its steps. These levels weren't converged in the cell's size or checked against measurements, and a d or f level can depend strongly on the functional from which G₀W₀ starts.", "host's_gap_eV": 3.4, "levels": {"(+2/+1)": {"r²SCAN's_level_as_percent_of_HSE06's_gap": 13, "G₀W₀'s_level_above_its_valence_band_eV": 0.69, "as_percent_of_its_gap": 20, "steps": [{"from_charge": 2, "to_charge": 1, "G₀W₀'s_level_with_the_atoms_held_eV": 1.67, "r²SCAN's_relaxation_energy_eV": 0.95, "change_in_a_larger_supercell_eV": -0.03}]}}}}, "HSE06": {"method": {"name": "HSE06 supercell at one k-point, with the atoms relaxed from where r²SCAN left them after a search in PBEsol, and corrected for its size, with r²SCAN's changes of energy in a larger supercell of 96 atoms", "program": "Our DFT code, after the semilocal runs in VASP 6.6.1, with our own scripts for the search, the relaxations and the size correction", "known_error": "As it's run here, against 9 measured levels of interstitials (all in Si or Ge), this method was 0.13 eV off on average, or 12% of the gap (28% at worst), where guessing mid-gap is 26% off. Any that it didn't find in the gap (2) count as at its edge. That missed our pass mark, since it lacked over a fifth of the levels. It gave no value for 1 more. The tests of the method as it's run here weren't blind: the calculation, and our rules for which values count, were refined after results on those cases had been seen, though nothing was fitted to them."}, "values": {"host_band_gap_eV": 3.03, "stable_charges": [3, 2, 1, 0, -1], "transition_levels": [{"charges": "+3/+2", "above_valence_band_eV": 0.29, "below_conduction_band_eV": 2.75}, {"charges": "+2/+1", "above_valence_band_eV": 0.46, "below_conduction_band_eV": 2.57}, {"charges": "+1/0", "above_valence_band_eV": 1.18, "below_conduction_band_eV": 1.85}, {"charges": "0/-1", "above_valence_band_eV": 2.31, "below_conduction_band_eV": 0.72}]}}, "DD-RSH-CAM": {"method": {"name": "DD-RSH-CAM supercell at one k-point, with the atoms relaxed from where r²SCAN left them after a search in PBEsol, and corrected for its size, with r²SCAN's changes of energy in a larger supercell of 96 atoms", "program": "Our DFT code, after the semilocal runs in VASP 6.6.1, with our own scripts for the search, the relaxations and the size correction", "known_error": "As it's run here, against 9 measured levels of interstitials (all in Si or Ge), this method was 0.23 eV off on average, or 20% of the gap (54% at worst), and mostly too high, where guessing mid-gap is 26% off. Any that it didn't find in the gap (2) count as at its edge. That missed our pass mark, since it lacked over a fifth of the levels. It gave no value for 1 more. The tests of the method as it's run here weren't blind: the calculation, and our rules for which values count, were refined after results on those cases had been seen, though nothing was fitted to them."}, "values": {"host_band_gap_eV": 3.71, "stable_charges": [4, 3, 2, 1, 0, -1, -2], "transition_levels": [{"charges": "+4/+3", "above_valence_band_eV": 0.13, "below_conduction_band_eV": 3.58}, {"charges": "+3/+2", "above_valence_band_eV": 0.68, "below_conduction_band_eV": 3.02}, {"charges": "+2/+1", "above_valence_band_eV": 0.81, "below_conduction_band_eV": 2.9}, {"charges": "+1/0", "above_valence_band_eV": 1.55, "below_conduction_band_eV": 2.16}, {"charges": "0/-1", "above_valence_band_eV": 2.83, "below_conduction_band_eV": 0.88}, {"charges": "-1/-2", "above_valence_band_eV": 3.52, "below_conduction_band_eV": 0.18}], "capture_of_a_carrier": {"charge_before": 1, "captures": "electron", "zero_phonon_line_eV": 2.16, "relaxation_energy_eV": 0.63, "mean_phonon_energy_meV": 60, "huang_rhys_factor": 10.5, "classical_barrier_to_nonradiative_capture_eV": 0.92, "emission_peak_if_radiative_eV": 1.53, "emission_width_at_300_K_eV": 0.51}}}}, "formation_energy_from_the_elements_in_mid_gap": {"about": "The guest comes from its element at 0 K, and any atom that it replaces returns to its own, so no compound limits their chemical potentials. The Fermi level is in the middle of HSE06's gap, and each method has its own lowest charge there. The elements have r²SCAN's structures and magnetic orders in each method, but for weak moments and moves worth under 0.05 eV, and any change that r²SCAN found in a larger supercell is added in each. Unless it's noted otherwise, the r²SCAN and rev-vdW-DF2 values are VASP's, shifted by our DFT code's difference from it on single points in r²SCAN. The HSE06 value comes from the same code and supercells as its levels, with no dispersion forces. The rev-vdW-DF2 value comes from single points in VASP on r²SCAN's structures and spins, at each charge within 0.5 eV of the lowest in r²SCAN. HSE06's and rev-vdW-DF2's formation energies haven't been checked against measurements.", "r²SCAN": {"program": "VASP, shifted towards our DFT code", "charge": 0, "energy_eV": 5.0}, "HSE06": {"program": "our DFT code", "charge": 0, "energy_eV": 5.34, "by_charge_with_fermi_level_at_valence_band_top_eV": {"+3": 3.41, "+2": 3.7, "+1": 4.16, "0": 5.34, "−1": 7.65}}, "rev-vdW-DF2": {"program": "VASP, shifted towards our DFT code", "charge": 0, "energy_eV": 5.07}, "agreement": {"on_the_sign": "they agree", "spread_eV": 0.34, "spread_as_percent_of_the_mean_size": 7}}, "explaining_quantities": {"about": "These are for the first supercell, and the charges that came out stable, except those whose energy is only an estimate. Each functional relaxes from the last one's structure, and stops once it's predicted to gain under 8 meV more (16 in r²SCAN, after its first step), so distances may be a few hundredths of an Å off its own minimum, or still the last one's. One k-point can split bonds that should be equal, by as much as 6% for a soft centre in a narrow gap, and so a splitting of that size doesn't show a real distortion. A guest's move off its site may be false too. Orbitals are Kohn–Sham ones at the supercell's one k-point, which misses the band edges, and count from that functional's own valence-band top with no correction for the cell's charge, so they aren't transition levels. The nearest atoms needn't all be bonded.", "host_band_edges_on_r²SCAN's_structure_with_the_mean_potentials_aligned": {"r²SCAN": {"valence_band_top_eV": 0.0, "conduction_band_bottom_eV": 2.4}, "HSE06": {"valence_band_top_eV": -0.42, "conduction_band_bottom_eV": 2.62}}, "host_static_permittivity_in_r²SCAN_principal_values": [8.8, 8.8, 8.8], "r²SCAN": {"moments_and_shares": "within VASP's atomic spheres", "by_charge": {"+2": {"nearest_atoms_Å": {"S": [1.53], "Zn": [1.96, 3.17, 3.3]}, "largest_move_of_a_host_atom_Å": 0.93, "the_cell's_moment_μB": 0, "highest_filled_orbital": {"eV": -0.56, "percent_on_the_guest": 0}, "lowest_empty_orbital": {"eV": 1.12, "percent_on_the_guest": 51}}, "+1": {"nearest_atoms_Å": {"S": [1.6, 3.43], "Zn": [2.03, 2.05]}, "largest_move_of_a_host_atom_Å": 0.85, "the_cell's_moment_μB": 1, "moment_on_the_guest_μB": 0.19, "highest_filled_orbital": {"eV": 0.21, "percent_on_the_guest": 24}, "lowest_empty_orbital": {"eV": 1.16, "percent_on_the_guest": 48}}, "0": {"no_atom_moved_in_this_functional": true, "nearest_atoms_Å": {"S": [1.66], "Zn": [1.98, 1.99, 3.33]}, "largest_move_of_a_host_atom_Å": 0.82, "the_cell's_moment_μB": 2, "moment_on_the_guest_μB": 0.6, "highest_filled_orbital": {"eV": 0.9, "percent_on_the_guest": 45}, "lowest_empty_orbital": {"eV": 1.79, "percent_on_the_guest": 21}}, "-1": {"nearest_atoms_Å": {"S": [1.73], "Zn": [1.92, 1.94, 3.25]}, "largest_move_of_a_host_atom_Å": 0.95, "the_cell's_moment_μB": 1, "moment_on_the_guest_μB": 0.4, "highest_filled_orbital": {"eV": 1.56, "percent_on_the_guest": 22}, "lowest_empty_orbital": {"eV": 3.4, "percent_on_the_guest": 37}}}}, "HSE06": {"moments_and_shares": "Hirshfeld's and Voronoi's, in our DFT code", "by_charge": {"+3": {"nearest_atoms_Å": {"S": [1.74, 1.75, 1.75], "Zn": [2.74]}, "largest_move_of_a_host_atom_Å": 0.58, "the_cell's_moment_μB": 1, "moment_on_the_guest_μB": 0.47, "highest_filled_orbital": {"eV": 0.61, "percent_on_the_guest": 35}, "lowest_empty_orbital": {"eV": 2.69, "percent_on_the_guest": 41}}, "+2": {"nearest_atoms_Å": {"S": [1.51], "Zn": [2.0, 3.18, 3.31]}, "largest_move_of_a_host_atom_Å": 0.95, "the_cell's_moment_μB": 0, "highest_filled_orbital": {"eV": -0.58, "percent_on_the_guest": 0}, "lowest_empty_orbital": {"eV": 1.95, "percent_on_the_guest": 48}}, "+1": {"nearest_atoms_Å": {"S": [1.59, 3.43], "Zn": [2.05, 2.07]}, "largest_move_of_a_host_atom_Å": 0.86, "the_cell's_moment_μB": 1, "moment_on_the_guest_μB": 0.27, "highest_filled_orbital": {"eV": 0.16, "percent_on_the_guest": 26}, "lowest_empty_orbital": {"eV": 1.91, "percent_on_the_guest": 50}}, "0": {"nearest_atoms_Å": {"S": [1.65], "Zn": [1.99, 2.0, 3.33]}, "largest_move_of_a_host_atom_Å": 0.81, "the_cell's_moment_μB": 2, "moment_on_the_guest_μB": 0.87, "highest_filled_orbital": {"eV": 0.91, "percent_on_the_guest": 48}, "lowest_empty_orbital": {"eV": 2.57, "percent_on_the_guest": 25}}, "-1": {"nearest_atoms_Å": {"S": [1.73], "Zn": [1.92, 1.94, 3.25]}, "largest_move_of_a_host_atom_Å": 0.96, "the_cell's_moment_μB": 1, "moment_on_the_guest_μB": 0.61, "highest_filled_orbital": {"eV": 1.61, "percent_on_the_guest": 26}, "lowest_empty_orbital": {"eV": 4.09, "percent_on_the_guest": 42}}}}, "DD-RSH-CAM": {"moments_and_shares": "Hirshfeld's and Voronoi's, in our DFT code", "by_charge": {"+4": {"nearest_atoms_Å": {"S": [1.7, 1.7, 1.7], "Zn": [2.81]}, "largest_move_of_a_host_atom_Å": 0.59, "the_cell's_moment_μB": 0, "highest_filled_orbital": {"eV": -0.56, "percent_on_the_guest": 0}, "lowest_empty_orbital": {"eV": 2.19, "percent_on_the_guest": 37}}, "+3": {"nearest_atoms_Å": {"S": [1.74, 1.74, 1.74], "Zn": [2.73]}, "largest_move_of_a_host_atom_Å": 0.56, "the_cell's_moment_μB": 1, "moment_on_the_guest_μB": 0.49, "highest_filled_orbital": {"eV": 0.63, "percent_on_the_guest": 34}, "lowest_empty_orbital": {"eV": 3.4, "percent_on_the_guest": 40}}, "+2": {"nearest_atoms_Å": {"S": [1.51], "Zn": [2.04, 3.16, 3.28]}, "largest_move_of_a_host_atom_Å": 0.98, "the_cell's_moment_μB": 0, "highest_filled_orbital": {"eV": -0.57, "percent_on_the_guest": 0}, "lowest_empty_orbital": {"eV": 2.62, "percent_on_the_guest": 48}}, "+1": {"nearest_atoms_Å": {"S": [1.58, 3.44], "Zn": [2.08, 2.1]}, "largest_move_of_a_host_atom_Å": 0.85, "the_cell's_moment_μB": 1, "moment_on_the_guest_μB": 0.29, "highest_filled_orbital": {"eV": 0.25, "percent_on_the_guest": 27}, "lowest_empty_orbital": {"eV": 2.64, "percent_on_the_guest": 50}}, "0": {"nearest_atoms_Å": {"S": [1.65], "Zn": [2.0, 2.01, 3.34]}, "largest_move_of_a_host_atom_Å": 0.81, "the_cell's_moment_μB": 2, "moment_on_the_guest_μB": 0.91, "highest_filled_orbital": {"eV": 0.94, "percent_on_the_guest": 47}, "lowest_empty_orbital": {"eV": 3.35, "percent_on_the_guest": 26}}, "-1": {"nearest_atoms_Å": {"S": [1.73], "Zn": [1.93, 1.95, 3.25]}, "largest_move_of_a_host_atom_Å": 0.96, "the_cell's_moment_μB": 1, "moment_on_the_guest_μB": 0.62, "highest_filled_orbital": {"eV": 1.85, "percent_on_the_guest": 28}, "lowest_empty_orbital": {"eV": 4.86, "percent_on_the_guest": 39}}, "-2": {"nearest_atoms_Å": {"S": [1.77], "Zn": [1.96, 1.98, 1.98]}, "largest_move_of_a_host_atom_Å": 1.5, "the_cell's_moment_μB": 0, "highest_filled_orbital": {"eV": 1.77, "percent_on_the_guest": 25}, "lowest_empty_orbital": {"eV": 5.02, "percent_on_the_guest": 1}}}}}, "structure": {"host": {"relaxed_in": "r²SCAN", "relaxed_by": "our DFT code", "cell": {"a": 5.459}, "sites": [["Zn", "4e", 0.2564, 0.2564, 0.2564], ["Se", "1a", 0, 0, 0], ["S", "3c", 0, 0.5, 0.5]], "starting_structure": "an ordered model of a disordered alloy, made by putting other elements into a structure from the Materials Project or the Crystallography Open Database and relaxing it with the learned potential PET-OMat"}, "defect_in_r²SCAN": {"supercell_vectors_Å": [[-5.459, -5.459, 5.459], [-5.459, 5.459, 5.459], [-5.459, 0.0, -10.918]], "the_16_nearest_atoms_from_the_guest_by_charge_Å": {"+2": [["S", -0.96, 0.88, 0.8], ["Zn", 1.14, -1.12, -1.13], ["Zn", 1.44, 2.03, 1.97], ["Zn", -2.25, -1.4, 1.98], ["Zn", -2.28, 2.03, -1.45], ["S", 2.35, 0.33, -2.46], ["S", 2.37, -2.46, 0.28], ["Se", -0.45, -2.39, -2.43], ["Se", -0.39, -2.4, 2.99], ["S", 2.37, 0.29, 3.04], ["S", 2.37, 3.1, 0.23], ["Se", -0.42, 3.05, -2.46], ["S", -3.23, -2.44, 0.25], ["S", -3.23, 0.29, -2.49], ["Zn", 3.68, -1.02, 1.59], ["Zn", 3.7, 1.63, -1.05]], "+1": [["S", -1.6, 0.06, 0.06], ["Zn", 0.87, -1.32, -1.28], ["Zn", 0.89, 1.33, 1.28], ["S", 2.06, 0.02, -2.75], ["S", 2.07, -0.02, 2.74], ["Zn", -2.52, -1.68, 1.65], ["S", 2.08, 2.78, -0.05], ["Zn", -2.57, 1.68, -1.64], ["S", 2.1, -2.79, -0.01], ["Se", -0.73, -2.65, -2.63], ["Se", -0.68, 2.66, 2.63], ["Zn", 3.38, -1.35, 1.33], ["Se", -0.68, -2.72, 2.7], ["Zn", 3.4, 1.33, -1.34], ["Se", -0.76, 2.73, -2.72], ["Zn", 0.58, 1.22, -4.09]], "0": [["S", -1.66, 0.04, 0.06], ["Zn", 0.81, -1.28, -1.27], ["Zn", 0.83, 1.28, 1.28], ["Zn", -2.54, -1.52, 1.54], ["Zn", -2.57, 1.52, -1.48], ["S", 2.01, 0.02, -2.77], ["S", 2.01, 2.79, -0.03], ["S", 2.02, -0.02, 2.79], ["S", 2.03, -2.81, -0.01], ["Zn", 3.26, -1.34, 1.32], ["Se", -0.82, -2.62, -2.6], ["Se", -0.74, 2.65, 2.63], ["Zn", 3.3, 1.36, -1.36], ["Se", -0.78, -2.69, 2.69], ["Se", -0.87, 2.72, -2.67], ["Zn", 0.5, 1.25, -4.05]], "-1": [["S", 0.27, -1.69, 0.31], ["Zn", -1.28, 0.67, -1.26], ["Zn", 1.22, 0.89, 1.21], ["Zn", 1.36, -2.56, -1.45], ["Zn", -1.49, -2.56, 1.4], ["S", -0.03, 1.99, -2.81], ["S", -2.83, 2.0, -0.03], ["S", -0.04, 2.03, 2.82], ["S", 2.81, 2.05, -0.04], ["Se", 2.61, -0.76, 2.62], ["Zn", 1.34, 3.27, -1.39], ["Zn", -1.41, 3.26, 1.36], ["Se", 2.59, -0.87, -2.68], ["Se", -2.68, -0.85, 2.63], ["Se", -2.68, -0.81, -2.68], ["Zn", 4.02, 0.48, -1.24]]}}}, "notes": {"on all the methods": ["Charges from +4 to −2 were calculated, in a supercell of 48 atoms whose images lie 9.5 Å apart. There, at one mean-value k-point, away from Γ, VASP relaxed 247 defect structures with PBEsol, and then, with r²SCAN, the best at each charge that the defect held. A relaxation stops, often at its first step in the second functional, once it is predicted to gain under 4 meV more in the first or 8 meV in the second (16 after its first step), and that gain is counted. One that runs out of steps may have up to 50 meV left. The size correction (after Kumagai and Oba) uses a static permittivity of 8.8. Of the structures in PBEsol, 168 began from random places, at charges of +4, +3, +2, +1, 0, −1 and −2, and 27 of these came to no usable end. An earlier best structure at each such charge was also relaxed further in PBEsol, towards a tolerance of 0.2 meV. Where PBEsol left other forms near the best there, the lowest few were relaxed in r²SCAN too. Last, eleven in PBEsol began from the best structure of a nearby charge. That stage, with its finds carried to nearby charges, lowered the first supercell's own state by 0.12 eV at −1.", "Only its likeliest places and some random ones were calculated, so a lower one may have been missed.", "A guest that takes a host atom's site, and leaves that atom between the others, can count as this defect too, but the search often misses such forms. The values aren't compared with those of the two as separate defects, which may cost less.", "Only the nearest neighbours are listed, so longer bonds may be left out.", "Every value leaves out spin–orbit coupling, which in r²SCAN narrows the host's gap by 0.05 eV (2%).", "The host was relaxed with its symmetry kept. On a coarser k-mesh that both codes took, VASP's gap with the supercell's PAW files differs from our DFT code's in HSE06 by −0.020 eV (−0.7%), and in DD-RSH-CAM by −0.018 eV (−0.5%).", "DD-RSH-CAM's share of exact exchange comes from the electronic permittivity in r²SCAN, and wasn't made self-consistent. Fitted to the screening in the random-phase approximation on r²SCAN's bands, its inverse range is 1.28 Å⁻¹.", "The search can still miss a lower structure. In 91 settled defects of a random sample, twelve further random starting structures at each charge that they held lowered the least energy at some Fermi level by over 0.1 eV in 11, in r²SCAN's first supercell. The median of those falls was 0.4 eV (17% of the gap), and the largest 1.9 eV. Counting unstable charges too, 27 of 424 states fell by over 0.1 eV. This record's search had one more round than was tested there, and how often that still misses a structure wasn't measured.", "At a charge of −1, the search's last stage replaced its earlier state, for a gain of under 0.5 eV. That earlier state could still be the lower in a larger supercell or a hybrid.", "To scale any error here, 0.1 eV is 3.3% of this crystal's gap in HSE06. The tests and other runs of ours that the methods' notes cite mostly used earlier builds of the programs."], "on r²SCAN": ["Aligned by the mean electrostatic potential, HSE06's valence-band top lies 0.42 eV below r²SCAN's, and its conduction-band bottom 0.21 eV above r²SCAN's, whose gap is 2.40 eV with the supercell's settings. Unless it is said below, a deep level stays put while those edges move, so its depth changes by that edge's shift.", "With r²SCAN, VASP also relaxed the states that are stable or nearly so in a larger supercell, of 96 atoms whose images lie 13.4 Å apart, and corrected them likewise. That changed their energies by +0.06 eV at +4, +0.08 eV at +3, −0.01 eV at +2, −0.04 eV at +1, −0.04 eV at 0, +0.06 eV at −1 and +0.05 eV at −2. The results include those changes, while the structures and the relaxation that follows a capture are the first cell's. Any other charge takes the change of the nearest one that was repeated. Counting from the valence-band top, the first cell alone gave (+3/+2) at 0.06 eV; (+2/+1) at 0.42 eV; (+1/0) at 1.15 eV; (0/−1) at 2.22 eV. A still larger cell might move (0/−1) by up to as much again, either way.", "At a charge of +2, it has 1 S at 1.53 Å, and one S atom has moved 0.9 Å away from it. At a charge of +1, with one unpaired electron and 66% of the atoms' spin on one S and one C, it has 1 S at 1.60 Å, and one S atom has moved 0.9 Å away from it. At a charge of 0, with two unpaired electrons and 49% of the atoms' spin on one C, it has 1 S at 1.66 Å and 2 Zn at 1.98 Å, and one S atom has moved 0.8 Å away from it. At a charge of −1, with one unpaired electron and 75% of the atoms' spin on one C, it has 1 S at 1.73 Å and 2 Zn at 1.93 Å, and one S atom has moved 1.0 Å away from it.", "At a charge of +4 it or the atoms near it can rearrange, but the best such structure that was found misses being stable by 0.15 eV where it comes nearest: it has 3 S at 1.72 Å.", "At a charge of +1 the defect can capture an electron from the conduction-band bottom, which frees 1.88 eV. The atoms then move, by 3.0 amu^½ Å in mass-weighted distance, and give 0.49 eV to phonons, so the emission peaks at 1.40 eV. Of that relaxation, 0.13 eV is the correction for the cell's size, mostly for the ions' polarisation beyond it. The motion and its forces are only those within the cell. By the forces that set off that motion, the phonons' mean energy is 53 meV, and so the Huang–Rhys factor is 9.2. That makes the band 0.38 eV wide at half its height in the cold, and 0.43 eV at 300 K. The two states' parabolas cross 0.99 eV up, which is the classical barrier to capture without light. Any error in HSE06's gap passes into these energies. Stiff modes rule the phonons' mean energy, so the Huang–Rhys factor is a lower bound. In our tests of an earlier version of this method in GaN, emission peaks were 0.15 to 0.9 eV too low, or 4 to 26% of its gap.", "At a charge of +3, where it isn't stable, the last carriers may be the band's own, which only so small a cell holds near the defect. The size correction reaches 3.0 eV in the first supercell, so the energy at a charge of +4 and +3 is less sure. The level (+2/+1) lies inside r²SCAN's own valence band, and would leave the gap if it moved with that edge to HSE06's. HSE06 often makes so wide a gap too narrow, by a few tenths of an eV or, in the widest, by over 2 eV, so levels may lie further from one edge or both than is given, and one just inside the true gap may be missed. The edges' error also passes into the formation energies of charged states, and of those with a shallow or localised carrier.", "The chemical potentials rest on energies at 0 K in r²SCAN, by our DFT code, of the elements, the host and any competing phases, each relaxed within its symmetry and searched for lower magnetic states in small cells. Those phases were picked from lists of known and predicted crystals by earlier calculations and learned potentials' estimates, so one may have been missed. Unmeasured cells that seem to be only the host with a little of the guest weren't counted."], "on HSE06": ["Our DFT code then relaxed the perfect cell and seven of the defect's structures in HSE06, on the same lattice. The perfect cell's atoms moved by up to 0.01 Å, which gained 0.00 eV, and the defect's structures were given the same moves beforehand. The valence-band top and the gap of 3.03 eV are HSE06's by our DFT code for the crystal's own cell, whose atoms were relaxed likewise, but on a k-mesh and with its symmetry kept. That hardly changed the gap.", "At each structure's end our DFT code searched for a lower electronic state, with the net spin free. The atoms were held in that search, so it can miss a state that is lower only once they have moved. For the states that count it found none more than 0.03 eV lower.", "With r²SCAN, VASP also relaxed the states that are stable or nearly so in a larger supercell, of 96 atoms whose images lie 13.4 Å apart, and corrected them likewise. That changed their energies by +0.06 eV at +4, +0.08 eV at +3, −0.01 eV at +2, −0.04 eV at +1, −0.04 eV at 0, +0.06 eV at −1 and +0.05 eV at −2. HSE06 wasn't run in that cell, and its energies at those charges are given the same changes. A still larger cell might move a level by up to as much again, either way. Any other charge takes the change of the nearest one that was repeated.", "Counting from the valence-band top, the study from r²SCAN's energies, in the same gap, has (+2/+1) at 0.39 eV; (+1/0) at 1.15 eV; (0/−1) at 2.32 eV.", "At a charge of +2, it has 1 S at 1.51 Å, and one S atom has moved 1.0 Å away from it. At a charge of +3, with one unpaired electron and 47% of the atoms' spin on one C, it has 3 S at 1.75 Å. At a charge of +1, with one unpaired electron and 68% of the atoms' spin on one S and one C, it has 1 S at 1.59 Å, and one S atom has moved 0.9 Å away from it. At a charge of 0, with two unpaired electrons and 69% of the atoms' spin on one C and one S, it has 1 S at 1.65 Å and 2 Zn at 2.00 Å, and one S atom has moved 0.8 Å away from it. At a charge of −1, with one unpaired electron and 61% of the atoms' spin on one C, it has 1 S at 1.73 Å and 2 Zn at 1.93 Å, and one S atom has moved 1.0 Å away from it.", "At a charge of −2 it can rearrange, but the best such structure that was found misses being stable by 0.11 eV where it comes nearest: it has 1 S at 1.78 Å and 3 Zn at 1.97 Å, and one S atom has moved 1.5 Å away from it.", "The defect's own relaxation in HSE06 gained 0.01 eV at +4, 0.01 eV at +3, 0.03 eV at +2, 0.02 eV at +1, 0.01 eV at 0, 0.01 eV at −1 and 0.02 eV at −2.", "Of that relaxation, 0.13 eV is the correction for the cell's size, mostly for the ions' polarisation beyond it. The motion and its forces are only those within the cell. By the forces that set off that motion, the phonons' mean energy is 55 meV, and so the Huang–Rhys factor is 9.9. That makes the band 0.41 eV wide at half its height in the cold, and 0.46 eV at 300 K. The two states' parabolas cross 0.78 eV up, which is the classical barrier to capture without light. Any error in HSE06's gap passes into these energies. Stiff modes rule the phonons' mean energy, so the Huang–Rhys factor is a lower bound. This hybrid's light, as it's calculated here, wasn't checked against measurement.", "That near the valence-band top, and at so high a charge, (+3/+2) may not lie in the gap at all, given the error of the correction for the cell's size.", "The charge +2 is stable by only 0.09 eV, which is within this method's error, so it may not be stable at all. HSE06 often makes so wide a gap too narrow, by a few tenths of an eV or, in the widest, by over 2 eV, so levels may lie further from one edge or both than is given, and one just inside the true gap may be missed.", "The search can miss holes that are trapped on separate anions, and the hybrid was given a further start for them only where its notes say so, on one choice of atoms. So a state with several holes may lie lower than any here, by some tenths of an eV or more, which would move or add levels on the valence band's side."], "on DD-RSH-CAM": ["Our DFT code then relaxed the perfect cell and seven of the defect's structures in DD-RSH-CAM, on the same lattice. The perfect cell's atoms moved by up to 0.01 Å, which gained 0.00 eV, and the defect's structures were given the same moves beforehand. The valence-band top and the gap of 3.71 eV are DD-RSH-CAM's by our DFT code for the crystal's own cell, whose atoms were relaxed likewise, but on a k-mesh and with its symmetry kept. That widened the gap by 0.01 eV. DD-RSH-CAM's share of exact exchange falls from 100% at short range to 18% at long range, which is the inverse of the crystal's electronic permittivity, and is half way between at 0.4 Å.", "At each structure's end our DFT code searched for a lower electronic state, with the net spin free. The atoms were held in that search, so it can miss a state that is lower only once they have moved. For the states that count it found none more than 0.03 eV lower.", "With r²SCAN, VASP also relaxed the states that are stable or nearly so in a larger supercell, of 96 atoms whose images lie 13.4 Å apart, and corrected them likewise. That changed their energies by +0.06 eV at +4, +0.08 eV at +3, −0.01 eV at +2, −0.04 eV at +1, −0.04 eV at 0, +0.06 eV at −1 and +0.05 eV at −2. DD-RSH-CAM wasn't run in that cell, and its energies at those charges are given the same changes. A still larger cell might move a level by up to as much again, either way. Any other charge takes the change of the nearest one that was repeated.", "As the Fermi level rises through the gap, the defect's charge goes from +4 to +3, then +2, then +1, then 0, then −1, then −2. (+4/+3) lies 0.13 eV above the valence-band top and 3.58 eV below the conduction-band bottom. (+3/+2) lies 0.68 eV above the valence-band top and 3.02 eV below the conduction-band bottom. (+2/+1) lies 0.81 eV above the valence-band top and 2.90 eV below the conduction-band bottom. (+1/0) lies 1.55 eV above the valence-band top and 2.16 eV below the conduction-band bottom. (0/−1) lies 2.83 eV above the valence-band top and 0.88 eV below the conduction-band bottom. (−1/−2) lies 3.52 eV above the valence-band top and 0.18 eV below the conduction-band bottom.", "Counting from the valence-band top, the study from r²SCAN's energies, in HSE06's gap of 3.0 eV, has (+2/+1) at 0.39 eV; (+1/0) at 1.15 eV; (0/−1) at 2.32 eV. That puts (+2/+1) 2.65 eV, (+1/0) 1.88 eV and (0/−1) 0.72 eV below HSE06's conduction-band bottom.", "At a charge of +2, it has 1 S at 1.51 Å, and one S atom has moved 1.0 Å away from it. At a charge of +3, with one unpaired electron and 49% of the atoms' spin on one C, it has 3 S at 1.74 Å. At a charge of +1, with one unpaired electron and 71% of the atoms' spin on one S and one C, it has 1 S at 1.58 Å, and one S atom has moved 0.9 Å away from it. At a charge of +4, it has 3 S at 1.70 Å. At a charge of 0, with two unpaired electrons and 70% of the atoms' spin on one C and one S, it has 1 S at 1.65 Å and 1 Zn at 2.00 Å, and one S atom has moved 0.8 Å away from it.", "The defect's own relaxation in DD-RSH-CAM gained 0.03 eV at +4, 0.02 eV at +3, 0.06 eV at +2, 0.04 eV at +1, 0.02 eV at 0, 0.02 eV at −1 and 0.03 eV at −2.", "At a charge of +1 the defect can capture an electron from the conduction-band bottom, which frees 2.16 eV. The atoms then move, by 3.3 amu^½ Å in mass-weighted distance, and give 0.63 eV to phonons, so the emission peaks at 1.53 eV. Of that relaxation, 0.13 eV is the correction for the cell's size, mostly for the ions' polarisation beyond it. The motion and its forces are only those within the cell. By the forces that set off that motion, the phonons' mean energy is 60 meV, and so the Huang–Rhys factor is 10. That makes the band 0.46 eV wide at half its height in the cold, and 0.51 eV at 300 K. The two states' parabolas cross 0.92 eV up, which is the classical barrier to capture without light. Any error in DD-RSH-CAM's gap passes into these energies. Stiff modes rule the phonons' mean energy, so the Huang–Rhys factor is a lower bound. This hybrid's light, as it's calculated here, wasn't checked against measurement.", "That near the valence-band top, and at so high a charge, (+4/+3) may not lie in the gap at all, given the error of the correction for the cell's size. That near the conduction-band bottom, and at so high a charge, (−1/−2) may not lie in the gap at all, given the error of the correction for the cell's size.", "The charge +2 is stable by only 0.07 eV, which is within this method's error, so it may not be stable at all.", "The search can miss holes that are trapped on separate anions, and the hybrid was given a further start for them only where its notes say so, on one choice of atoms. So a state with several holes may lie lower than any here, by some tenths of an eV or more, which would move or add levels on the valence band's side."]}, "run_times": ["HSE06 single point, with a search for lower states, in our DFT code, 2 runs (48 to 49 atoms): 142 to 348 s each on 8 vCPUs (AMD EPYC, Intel Xeon).", "HSE06 relaxation, with a search for lower states, in our DFT code, 8 runs (48 to 49 atoms): 97 to 833 s each on 8 vCPUs (AMD EPYC, Intel Xeon).", "HSE06 band edges of the host in our DFT code, 2 runs (8 atoms): 11 s each on 16 vCPUs (AMD EPYC).", "HSE06 relaxation of the host's own cell in our DFT code (8 atoms): 12 s on 8 vCPUs (AMD EPYC).", "DD-RSH-CAM single point, with a search for lower states, in our DFT code, 2 runs (48 to 49 atoms): 192 to 205 s each on 8 vCPUs (AMD EPYC).", "DD-RSH-CAM relaxation, with a search for lower states, in our DFT code, 8 runs (48 to 49 atoms): 142 to 1,723 s each on 8 vCPUs (AMD EPYC, Intel Xeon).", "DD-RSH-CAM band edges of the host in our DFT code, 2 runs (8 atoms): 13 to 14 s each on 16 vCPUs (AMD EPYC).", "DD-RSH-CAM relaxation of the host's own cell in our DFT code (8 atoms): 11 s on 8 vCPUs (AMD EPYC).", "HSE06 single point of a reference in our DFT code (4 atoms): 16 s on 8 vCPUs (AMD EPYC).", "r²SCAN single point, with a search for lower states, in our DFT code, 5 runs (48 to 49 atoms): 48 to 178 s each on 8 vCPUs (Intel Xeon).", "r²SCAN single point of a reference in our DFT code (4 atoms): 5 s on 8 vCPUs (AMD EPYC).", "G₀W₀ of the host in our DFT code (8 atoms): 8 s on 16 vCPUs (AMD EPYC).", "G₀W₀ of a doped supercell in our DFT code (49 atoms): 42 s on 16 vCPUs (AMD EPYC)."]}